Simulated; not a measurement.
{"formula": "BaMnO2Cl", "space_group": "Cmcm", "property": "altermagnetism and spin splitting", "method": {"name": "r²SCAN+U (U = 1.7 eV on Mn)", "program": "dft", "known_error": "Its classing of a given order agreed with a second analysis for all 137 antiferromagnets in our tests, so it is as sure as the calculated order and structure."}, "notes": ["These values belong to the calculated collinear order, which may well not be the real one, and another order would have others.", "The remaining notes are on the crystal's structure and ground state.", "In our tests on oxides, the gap in r²SCAN with a U missed measured ones by 0.5 eV on average, and was about as often too wide as too narrow.", "r²SCAN+U can choose the wrong magnetic order, or give one to a crystal that really has none."], "structure": {"cell": {"a": 5.96, "b": 12.606, "c": 5.507}, "sites": [["Ba", "4c", 0, 0.1261, 0.25], ["Mn", "4c", 0, 0.4963, 0.25], ["O", "8e", 0.2836, 0, 0], ["Cl", "4c", 0, 0.735, 0.25]], "relaxed_in": "r²SCAN+U (U = 1.7 eV on Mn)", "starting_structure": "a calculated one from the Alexandria database"}, "values": {"is_altermagnet": false, "largest_spin_moment_within_a_sphere_μB": 3.22}, "ground_state": {"method": "r²SCAN+U", "program": "dft", "energy_above_hull_meV_per_atom": 0, "magnetic_order": "antiferromagnetic"}, "notes_on_the_results": {"notes": ["In the calculated order, spins are opposed in all of the Mn–Mn pairs at 2.76 Å. The real crystal's pattern can be another.", "It isn't an altermagnet, since an inversion takes one spin's atoms to the other's, which makes the two spins' bands the same at every k-point. None of the orders that were searched is one."]}}